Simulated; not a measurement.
{"formula": "Ru2Zn2Ge", "space_group": "P4/mbm", "property": "plasma frequency and Fermi velocity", "method": {"name": "r²SCAN", "program": "The DFT code and BoltzTraP2 26.3.1", "known_error": "In our tests on 28 metals, its plasma frequencies missed the measured ones by 13% in the median and were mostly too high, most of all in the magnets Fe and FeSn, at 1.7 and 2.6 times the measured."}, "notes": ["BoltzTraP2 interpolated the bands from 864 irreducible k-points. The sums over the Fermi surface are at 300 K, without spin–orbit coupling. The plasma frequency is Drude's, unscreened. All electrons are taken to have one mean free path λ, which isn't calculated. Correlations that make electrons heavier are left out."], "values": {"plasma_frequency_eV": 2.66, "rms_fermi_velocity_1e5_m_per_s": 2.77, "resistivity_times_mean_free_path_1e-16_ohm_m2": 23.0, "lowest_plasma_frequency_eV": 1.96, "highest_plasma_frequency_eV": 3.68, "resistivity_times_mean_free_path_along_best_axis_1e-16_ohm_m2": 13.5, "resistivity_times_mean_free_path_along_worst_axis_1e-16_ohm_m2": 35.5}, "structure": {"cell": {"a": 6.235, "c": 3.853}, "sites": [["Ru", "4g", 0.1482, 0.6482, 0], ["Zn", "4h", 0.3474, 0.8474, 0.5], ["Ge", "2a", 0, 0, 0]], "relaxed_in": "r²SCAN", "starting_structure": "a calculated one from the Alexandria database"}, "ground_state": {"method": "r²SCAN", "program": "dft", "energy_above_hull_meV_per_atom": 96, "magnetic_order": "none"}, "notes_on_the_results": {"notes": ["The plasma frequency is 1.96 eV in the ab plane and 3.68 along c, with a root mean square of 2.66. On their own k-mesh, these sums have 0.53 states per eV and atom at the Fermi level.", "The resistivity times λ is 35.5 × 10⁻¹⁶ Ω m² in the ab plane and 13.5 along c, with a harmonic mean of 23.0."]}, "run_times": {"this_property": ["r²SCAN single point with band energies (10 atoms, 300 k-points, bands at 64 k-points): 26 s on 4 vCPUs (Intel Xeon).", "r²SCAN single point with band energies, 6 runs (10 atoms, 300 k-points): from 11 s (bands at 150 k-points) to 18 s (bands at 320 k-points) on 16 vCPUs (Intel Xeon), summing to 85 s.", "BoltzTraP2, band interpolation and Boltzmann transport, 4 runs (10 atoms, 8 bands): from 5 s (64 irreducible k-points) to 9 s (864 irreducible k-points) on 4 vCPUs (AMD EPYC), summing to 24 s.", "Together these used 26 vCPU-minutes."]}}